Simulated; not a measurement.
{"formula": "Zr3AuN", "space_group": "Pm-3m", "property": "plasma frequency and Fermi velocity", "method": {"name": "r²SCAN", "program": "The DFT code and BoltzTraP2 26.3.1", "known_error": "In our tests on 28 metals, its plasma frequencies missed the measured ones by 13% in the median and were mostly too high, most of all in the magnets Fe and FeSn, at 1.7 and 2.6 times the measured."}, "notes": ["BoltzTraP2 interpolated the bands from 110 irreducible k-points. The sums over the Fermi surface are at 300 K, without spin–orbit coupling. The plasma frequency is Drude's, unscreened. All electrons are taken to have one mean free path λ, which isn't calculated. Correlations that make electrons heavier are left out."], "caution": "The crystal's structure or ground state is in some doubt; see the notes after the results.", "structure": {"cell": {"a": 4.445}, "sites": [["Zr", "3c", 0, 0.5, 0.5], ["Au", "1a", 0, 0, 0], ["N", "1b", 0.5, 0.5, 0.5]], "relaxed_in": "r²SCAN", "starting_structure": "a calculated one from the Alexandria database"}, "values": {"plasma_frequency_eV": 3.79, "rms_fermi_velocity_1e5_m_per_s": 4.16, "resistivity_times_mean_free_path_1e-16_ohm_m2": 14.6}, "ground_state": {"method": "r²SCAN", "program": "dft", "energy_above_hull_meV_per_atom": 79, "magnetic_order": "none"}, "notes_on_the_results": {"notes": ["On their own k-mesh, these sums have 0.56 states per eV and atom at the Fermi level.", "The remaining notes are on the crystal's structure and ground state.", "The crystal lies 79 meV per atom above another structure of this formula, one from Alexandria in space group Cmcm."]}, "run_times": {"this_property": ["r²SCAN single point with band energies, 3 runs (5 atoms, 500 k-points): from 6 s (bands at 44 k-points) to 16 s (bands at 320 k-points) on 4 vCPUs (AMD EPYC), summing to 31 s.", "BoltzTraP2, band interpolation and Boltzmann transport, 2 runs (5 atoms, 6 bands): 7 s (44 irreducible k-points) and 8 s (110 irreducible k-points) on 4 vCPUs (AMD EPYC).", "Together these used 3.1 vCPU-minutes."]}}